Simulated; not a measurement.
{"formula": "TlPu(CO3)2", "space_group": "C2/c", "property": "band gap", "method": {"name": "HSE06, without phonons or spin–orbit coupling", "program": "dft", "known_error": "We have no test on such magnets, and in our tests on four magnetic dioxides of actinides HSE06 missed the measured gap by 0.3 eV on average."}, "notes": ["Whether the gap is direct is judged in the zone of the magnetic cell, which is twice as large as the crystal's primitive cell and folds its bands.", "Spin–orbit coupling, which is left out, splits a partly filled f shell, and may change this gap markedly.", "The remaining notes are on the crystal's structure and ground state.", "A partly filled 5f shell has several states in r²SCAN, and a calculation can end in one that is up to 0.1 eV per atom above the lowest, with another gap and another ranking of the magnetic orders.", "r²SCAN puts the filled 5f levels of plutonium too high and the empty ones too low, so the real gap may be much wider than r²SCAN's, as it was by 1.5 to 2 eV in our tests of three dioxides.", "r²SCAN can choose the wrong magnetic order, or give one to a crystal that really has none."], "caution": "The crystal's structure or ground state is in some doubt; see the notes after the results.", "values": {"band_gap_eV": 3.61, "gap_type": "direct", "least_direct_gap_eV": 3.61, "band_gap_with_spin_orbit_eV": null}, "structure": {"cell": {"a": 8.973, "b": 9.691, "c": 7.118, "beta": 111.29}, "sites": [["Tl", "4e", 0, 0.1129, 0.25], ["Pu", "4e", 0, 0.6086, 0.25], ["C", "8f", 0.2265, 0.3824, 0.256], ["O", "8f", 0.0867, 0.3814, 0.1113], ["O", "8f", 0.1732, 0.2137, 0.7253], ["O", "8f", 0.2435, 0.0161, 0.6196]], "relaxed_in": "r²SCAN", "starting_structure": "a calculated one from the Alexandria database"}, "ground_state": {"method": "r²SCAN", "program": "dft", "energy_above_hull_meV_per_atom": 0, "band_gap_eV": 0.9, "band_gap_with_spin_orbit_eV": 0.78, "magnetic_order": "antiferromagnetic"}, "notes_on_the_results": {"notes": ["HSE06 with spin–orbit coupling isn't set up here for magnets. The change that the coupling makes in r²SCAN would leave a gap of 3.48 eV, but what it does to this partly filled shell there needn't hold in HSE06.", "The remaining notes are on the crystal's structure and ground state.", "The ground state's moments on plutonium are the spins alone, without the orbital moments that spin–orbit coupling brings. The real moments on plutonium, and their order, may be quite different, or they may vanish.", "The ground state's band edges weren't searched for again with spin–orbit coupling, so its gap with that may be too wide."]}, "run_times": {"this_property": ["HSE06 single point with band energies, 2 runs (40 atoms, 20 k-points, bands at 9 k-points, spin-polarised): 21 to 32 min each on 32 vCPUs (Intel Xeon).", "PBEsol+U single point, 2 runs (40 atoms, 6 k-points, spin-polarised): 40 to 65 s each on 4 vCPUs (Intel Xeon).", "PBEsol+U search for the lowest filling of the orbitals (40 atoms, 6 k-points, spin-polarised, light settings): 4.4 min on 4 vCPUs (Intel Xeon).", "Together these used 28 vCPU-hours."]}}